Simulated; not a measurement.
{"formula": "NaCuSe3", "space_group": "C2/c", "property": "plasma frequency and Fermi velocity", "method": {"name": "r²SCAN", "program": "The DFT code and BoltzTraP2 26.3.1", "known_error": "In our tests on 28 metals, its plasma frequencies missed the measured ones by 13% in the median and were mostly too high, most of all in the magnets Fe and FeSn, at 1.7 and 2.6 times the measured."}, "notes": ["BoltzTraP2 interpolated the bands from 5113 irreducible k-points. The sums over the Fermi surface are at 300 K, without spin–orbit coupling. The plasma frequency is Drude's, unscreened. All electrons are taken to have one mean free path λ, which isn't calculated. Correlations that make electrons heavier are left out."], "values": {"plasma_frequency_eV": 3.33, "rms_fermi_velocity_1e5_m_per_s": 5.82, "resistivity_times_mean_free_path_1e-16_ohm_m2": 28.1, "lowest_plasma_frequency_eV": 1.61, "highest_plasma_frequency_eV": 5.02, "resistivity_times_mean_free_path_along_best_axis_1e-16_ohm_m2": 13.2, "resistivity_times_mean_free_path_along_worst_axis_1e-16_ohm_m2": 88.4}, "structure": {"cell": {"a": 7.869, "b": 8.69, "c": 7.282, "beta": 109.31}, "sites": [["Na", "4e", 0, 0.2184, 0.25], ["Cu", "4e", 0, 0.5648, 0.25], ["Se", "4e", 0, 0.8534, 0.25], ["Se", "8f", 0.1998, 0.4805, 0.0787]], "relaxed_in": "r²SCAN", "starting_structure": "a calculated one from the Alexandria database"}, "ground_state": {"method": "r²SCAN", "program": "dft", "energy_above_hull_meV_per_atom": 78, "magnetic_order": "none"}, "notes_on_the_results": {"notes": ["The plasma frequency is 5.02 eV at 12° from [101], 2.33 at 17° from [10−1] and 1.61 along b, with a root mean square of 3.33. On their own k-mesh, these sums have 0.29 states per eV and atom at the Fermi level.", "The resistivity times λ is 13.2 × 10⁻¹⁶ Ω m² at 10° from [101], 50.2 at 15° from [10−1] and 88.4 along b, with a harmonic mean of 28.1."]}, "run_times": {"this_property": ["r²SCAN single point with band energies, 13 runs (10 atoms, 245 k-points): from 13 s (bands at 270 k-points) to 74 s (bands at 1,278 k-points) on 16 vCPUs (Intel Xeon), summing to 9.1 min.", "BoltzTraP2, band interpolation and Boltzmann transport, 4 runs (10 atoms, 4 bands): from 5 s (109 irreducible k-points) to 17 s (1,904 irreducible k-points) on 4 vCPUs (AMD EPYC), summing to 35 s.", "BoltzTraP2, band interpolation and Boltzmann transport (10 atoms, 4 bands, 5,113 irreducible k-points): 61 s on 32 vCPUs (Intel Xeon).", "Together these used 3.0 vCPU-hours."]}}